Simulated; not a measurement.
{"fragment": "SiHI2", "formula": "SiHI2", "covered_by": "iPr-amd*, 2 in the cell, or 1.3 a nm²", "abbreviations": {"iPr-amd": "N,N'-diisopropylacetamidinate, C8H17N2"}, "face": "CoSi₂(111)", "about": "Part of a network of reactions for the thermal atomic layer deposition of CoSi2 on itself. The slab was cut from the crystal at rev-vdW-DF2's lattice (a = 5.349 Å), and is 10.7 Å thick, with its lowest 50% of atoms held and Si outermost. In rev-vdW-DF2 it had the lowest surface energy of 18 endings of 9 low-index faces that aren't polar, each in its smallest cell, at chemical potentials midway between those of the film's equilibria with its two neighbouring solids. In rev-vdW-DF2's tests of this slab with Cl, CO and an adatom, a finer k-mesh than the energies' moved an energy of adsorption by up to 0.02 eV (1.6%), a wider cell (where the site was the same) by 0.01 eV (1.2%), and more held layers by 0.09 eV (7.5%), where the percentages are of those energies' mean size.", "method": "Plane-wave PAW DFT in our DFT code. rev-vdW-DF2 made the structures and vibrations, from starts that learned potentials proposed, and r²SCAN+rVV10, optB88-vdW and RPBE are single points on those structures. optB88-vdW is close kin to rev-vdW-DF2, so their agreement shows little. RPBE has no dispersion, so it binds large fragments too weakly, to the slab and to each other. A star marks what is adsorbed. Energies are electronic, with no zero-point energy unless they say so. PET-MAD ran with D3 dispersion. The slab is Co48Si96, with its lowest 72 atoms held, in a cell of 1.49 nm² by 30 Å, with a dipole correction. Its k-mesh is 2×2 shifted for structures and 3×3 shifted for energies, which are extrapolated from a Gaussian smearing of 0.2 eV. Each energy had a search for lower electronic states. rev-vdW-DF2's also tested for a magnet, and the other methods have spin only where it found one. In a bond or a structure the slab's atoms are marked (s) and the layer's (l), and z is from the slab's highest atom under the layer alone. Atoms count as bonded within 1.22 times the sum of their covalent radii plus 0.1 Å, and hollows of different stacking aren't told apart. Wavenumbers are with the slab held still, so by the reduced mass the stretch of a bond to one of its atoms is too low, by up to about half where that atom is much the lighter. The layer is held still too, so the stretch of a heavy atom's bond to one of its light atoms can be several times too low. The layer's copies are spectators, and whatever the equation names is added to them. Every structure has that same count, which stay whole on the slab but are arranged anew, and its energy is taken against the layer alone, as its own search arranged it, which needn't be the lowest way. What is added can squeeze the spectators into the rest of a small cell, which can cost more than on a wide face at this coverage. Only a metal atom that is added, bare or in a complex, may bond to spectators, and not if one of its ligands is their like. Any other bond to one counts as another species, and so as another step. Whether such a layer would form, or last at a process's temperature, isn't tested here.", "the_layer_alone_in_rev-vdW-DF2": {"copies_by_their_bonds": {"N to 1 Co; N to 1 Si": 2}}, "known_errors": ["Against 9 binding energies of H, O and small molecules on Ru, Rh and Ir, derived from measurements, the mean absolute error was 0.33 eV (29% of the mean size) in rev-vdW-DF2, 0.49 (43%) in r²SCAN+rVV10, 0.33 (29%) in optB88-vdW and 0.29 (25%) in RPBE. In rev-vdW-DF2, all of them were too strong. RPBE's error is mostly that of NH₃ and two alkanes, which it binds too weakly or not at all. In rev-vdW-DF2, 7 differences between them of over 0.2 eV (0.61 on average) were 25% off, and 100% had the right sign. So rev-vdW-DF2 missed our pass mark (0.2 eV and 25%, with differences under 50% off and 85% right in sign). Trends between faces are barely tested. No measured case had a halogen, a precursor or a large ligand, or was on Mo or a compound.", "That check is of clean faces. Among spectators only two values were checked, water's binding among O on Ru and CO's barrier to burning among O on Rh (with 0.44 of a layer, against the measured 0.5), and the mean absolute error was 0.18 eV (20% of the mean size) in rev-vdW-DF2, 0.33 (37%) in r²SCAN+rVV10, 0.18 (21%) in optB88-vdW and 0.27 (30%) in RPBE. These are too few for a pass.", "A lower arrangement may exist. A fragment that is no step's reactant has seldom had such a start.", "Of 161 random states and tops on covered faces, a search twice as long from another seed found one lower by over 0.1 eV for 29 (18%), by 1.12 eV at most, and only a higher one for 25. It found one for 1 of the 2 that had none.", "In 14 random cases with no spin in the narrower cells, VASP's r²SCAN+rVV10 gave the saddles' heights over their two ends within 0.008 eV of this program's on average (1.0% of their mean size), and 0.04 eV at worst."], "search": "The learned potential PET-MAD relaxed 68 starts, and then 32 changes to the lowest. Some were set aside, as it broke up (2 starts). Another learned potential relaxed the lowest again. DFT relaxed 4 of the proposed structures.", "reaction": "2 HI(g) + SiH4(g) → SiHI2* + 2.5 H2(g)", "its_energy_eV": {"covered": {"rev-vdW-DF2": -2.44, "r²SCAN+rVV10": -2.51, "optB88-vdW": -2.57, "RPBE": -0.59, "range": "1.98 eV, 98% of their mean size (0.13 eV without RPBE)", "signs": "agree"}, "clean": {"rev-vdW-DF2": -2.69, "r²SCAN+rVV10": -2.85, "optB88-vdW": -2.69, "RPBE": -1.65}}, "rise_from_the_clean_face_eV": {"rev-vdW-DF2": 0.25, "r²SCAN+rVV10": 0.34, "optB88-vdW": 0.12, "RPBE": 1.06, "range": "0.94 eV, 212% of their mean size (0.22 eV without RPBE)", "signs": "agree"}, "in_rev-vdW-DF2": {"bonded": "Si to 1 Co and 2 Si", "bonded_on_the_clean_face": "Si to 1 Co and 2 Si", "bonds_to_the_slab_Å": {"Si2–Co(s)": [2.25], "Si2–Si(s)": [2.8, 2.84]}, "own_bonds_Å": {"I1–Si2": 2.59, "Si2–H3": 1.51, "Si2–I4": 2.58}, "bader_charge_e": -0.29, "bader_charges_e": {"I1": -0.48, "Si2": 1.32, "H3": -0.64, "I4": -0.49}, "work_function_eV": {"the_layer_alone": 3.42, "with_it": 3.84}, "wavenumbers_cm-1": "30 36 37 61 69 96 220 265 325 662 698 2040", "to_the_nearest_spectators_Å": ["I4–H(l) 3.08", "I4–H(l) 3.36"], "structure_Å": "I1 0.00 0.00 3.08; Si2 1.30 -1.80 1.76; H3 0.68 -3.02 2.39; I4 3.45 -1.70 3.17; Co(s) 1.41 -1.65 -0.49; Si(s) -0.85 -1.64 -0.03; Si(s) 2.55 -3.60 -0.05; H(l) 6.50 -1.69 2.75; H(l) 5.21 1.13 3.59"}, "notes": ["Some of the clean face's values are from a cell of another width."], "doubts": ["Some of these results are doubtful; see the notes after them."], "notes_on_the_results": {"doubts": ["In rev-vdW-DF2 2 of 6 starts of SiHI2* on the clean face didn't stay as they were. The lowest of those became SiHI* + I*, 0.36 eV below the given state, which may be short-lived."]}, "run_times": ["a search for a fragment's layers with the learned potential PET-MAD (279 atoms): 5,493 s on 16 vCPUs (AMD EPYC).", "anneals by molecular dynamics, and relaxations with a learned potential, and not DFT (198 atoms): 154 s on one shared H100.", "relaxations with a learned potential, and not DFT, 2 runs (198 to 202 atoms): 2 s each on one shared H100.", "rev-vdW-DF2 relaxation of a slab in our DFT code, 8 runs (198 to 202 atoms): 214 to 728 s each on 16 vCPUs (AMD EPYC, Intel Xeon).", "rev-vdW-DF2 single point on a slab in our DFT code, with a search for lower electronic states, 3 runs (198 atoms): 85 to 1,160 s each on 16 vCPUs (AMD EPYC).", "a search for a fragment's poses with the learned potential PET-MAD (148 atoms): 778 s on 16 vCPUs (AMD EPYC).", "a search for a fragment's poses among spectators with the learned potential PET-MAD (202 atoms): 922 s on 16 vCPUs (AMD EPYC).", "r²SCAN+rVV10 single point on a slab in our DFT code, with a search for lower electronic states (198 atoms): 479 s on 16 vCPUs (Intel Xeon).", "optB88-vdW single point on a slab in our DFT code, with a search for lower electronic states (198 atoms): 148 s on 16 vCPUs (AMD EPYC).", "RPBE single point on a slab in our DFT code, with a search for lower electronic states (198 atoms): 284 s on 16 vCPUs (Intel Xeon).", "rev-vdW-DF2 single point on a slab in our DFT code, with a search for lower electronic states (202 atoms): 524 s on 32 vCPUs (AMD EPYC).", "rev-vdW-DF2 force constants of an adsorbate by finite differences in our DFT code (202 atoms): 670 s on 16 vCPUs (AMD EPYC).", "r²SCAN+rVV10 single point on a slab in our DFT code, with a search for lower electronic states (202 atoms): 281 s on 32 vCPUs (AMD EPYC).", "optB88-vdW single point on a slab in our DFT code, with a search for lower electronic states (202 atoms): 91 s on 32 vCPUs (Intel Xeon).", "RPBE single point on a slab in our DFT code, with a search for lower electronic states (202 atoms): 85 s on 32 vCPUs (Intel Xeon)."]}